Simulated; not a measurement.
{"formula": "Sr10N5BrCl4", "space_group": "R-3m", "property": "spin–orbit splittings at the band edges", "method": {"name": "r²SCAN with spin–orbit coupling", "program": "dft", "known_error": "In our tests on 11 semiconductors with no atom heavier than tellurium, r²SCAN's split-off energies were typically 5% under the measured ones (in Carrier and Wei, arXiv:cond-mat/0403409), while its gaps are usually too narrow, and its spin splittings have had only one test against measurement (Sakano et al., arXiv:1205.3005)."}, "notes": ["The bands, and so the gap, were made self-consistent with spin–orbit coupling, with no atom moved.", "The crystal has an inversion, which with time reversal keeps every level twofold, so no band's spins are split.", "Coordinates of k are in the reciprocal axes of the conventional cell.", "The remaining notes are on the crystal's structure and ground state.", "The gap in r²SCAN is typically 20 to 30% too narrow, by our tests."], "structure": {"cell": {"a": 3.897, "c": 106.387}, "sites": [["Sr", "6c", 0, 0, 0.0534], ["Sr", "6c", 0, 0, 0.1446], ["Sr", "6c", 0, 0, 0.2547], ["Sr", "6c", 0, 0, 0.3459], ["Sr", "6c", 0, 0, 0.4528], ["N", "3a", 0, 0, 0], ["N", "6c", 0, 0, 0.2013], ["N", "6c", 0, 0, 0.3994], ["Br", "3b", 0, 0, 0.5], ["Cl", "6c", 0, 0, 0.099], ["Cl", "6c", 0, 0, 0.3003]], "relaxed_in": "r²SCAN", "starting_structure": "a guess, made by putting other elements into another crystal's structure, and relaxing or resizing it with learned potentials"}, "values": {"r²SCAN_gap_without_the_coupling_eV": 2.22, "r²SCAN_gap_with_the_coupling_eV": 2.21, "valence_top_at": "zone-boundary point k = (0, 0.5, 1)", "conduction_bottom_at": "zone-boundary point k = (0, 0.5, 1)", "valence_spin_splitting_meV": 0, "valence_spin_splitting_coefficient_α_eV_Å": 0, "conduction_spin_splitting_meV": 0, "conduction_spin_splitting_coefficient_α_eV_Å": 0}, "ground_state": {"method": "r²SCAN", "program": "dft", "energy_above_hull_meV_per_atom": 0, "magnetic_order": "none"}, "notes_on_the_results": {"notes": ["Without the coupling, the conduction edge at the zone-boundary point k = (0, 0.5, 1) has three levels within 224 meV. With it, the second pair of levels there lies 195 meV higher than the first, and the third 224 meV higher. The closest fit to one threefold level has a split-off energy of under 1 meV. That doesn't count as a value, since unrelated levels can fit so small an energy by chance.", "Without the coupling, the valence edge isn't a threefold level that lies clear of the other bands, so it gets no split-off energy."]}, "run_times": {"this_property": ["r²SCAN+SOC single point with band energies (20 atoms, 49 k-points, with a search for the band edges over many further k-points): 16 s on 16 vCPUs (AMD EPYC)."]}}